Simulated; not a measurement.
{"formula": "KTbP2O7·2H2O", "space_group": "P2_1/c", "property": "relaxed structure and formation energy", "method": {"name": "r²SCAN", "program": "our DFT code", "known_error": "On compounds of trivalent lanthanides with 4f in the core in our tests, it missed measured volumes by 1.5% and five formation enthalpies by 0.1 eV per atom on average. Its competing phases and elements may have used any of our builds. Put on one zero, their energies agreed within 0.13 meV per atom in nine of ten, but about one magnetic run in fifty ended in another state."}, "notes": ["The hull is built from a list of measured and predicted phases of these elements, in the same method. Most of those were relaxed by a learned potential and then loosely by DFT, which in a few left the potential's cell as it was.", "The formation energy leaves out zero-point energy, which matters with so much hydrogen.", "A label such as H1 counts that element's sites, in the structure's order.", "Tb is calculated as trivalent, with its 4f electrons held in the core, so their moment and levels are left out. Its PAW file is pslibrary's, regenerated with an added f projector that was set by agreement with VASP.", "Holding 4f in the core leaves false steps in formation energy from one lanthanide to the next. In our tests against measurement, and relative to La₂O₃, the sesquioxides in plain r²SCAN are bound too weakly by 0.4 eV for each Pr, 0.25 for Nd and 0.1 for Sm, and too strongly by up to 0.1 for Tb to Er and 0.2 for Tm. Gd's and Lu's, with 4f in the valence, are 0.15 and 0.2 too weak on that scale. The steps are smaller in alloys. The energy above the hull mostly cancels these steps. A frozen 4f shell overstates the lanthanides' contraction. In our r²SCAN tests against measured cells, insulators' volumes were typically 2% too large with Pr or Nd and 1 to 2% too small with Dy to Tm, against 0.5% too large with Y, La or Lu. Tb's filled 4f level can really lie above the anions' bands, and narrow the gap greatly. Tb₂O₃'s measured optical gap is 3.8 eV (quoted by Gillen et al., arXiv:1208.0503), while in our test HSE06 gave 5.1 with Tb's 4f shell frozen.", "The gap in r²SCAN is usually too narrow, unless a real 4f level lies inside it."], "values": {"formation_energy_eV_per_atom": -2.256, "energy_above_hull_meV_per_atom": 22, "band_gap_eV": 5.75, "gap_is_direct": true, "least_direct_gap_eV": 5.75, "density_g_per_cm3": 3.3, "volume_Å3_per_atom": 12.07, "magnetic_order_without_4f_moments": "none", "dimensions_of_bonding": 3, "is_polar": false, "nearest_neighbours_Å": {"H–O": 0.97, "P–O": 1.51, "Tb–O": 2.26, "K–O": 2.69}, "neighbours": {"K": "10 O at 2.69 to 3.38 Å [1 more O at 3.53 Å]", "Tb": "7 O at 2.26 to 2.44 Å", "H1, H2 and H3": "1 O at 0.98 Å, facing 1 O at 1.78 to 1.92 Å (O–H···O 162 to 171°)", "H4": "1 O at 0.97 Å, facing 1 O at 2.26 Å (O–H···O 150°)", "P1 and P2": "4 O at 1.51 to 1.63 Å", "O1, O2, O8 and O9": "1 P at 1.51 to 1.52 Å, 1 Tb at 2.28 to 2.33 Å and 1 K at 2.69 to 2.92 Å", "O3": "1 P at 1.52 Å, 1 Tb at 2.35 Å and 1 K at 3.24 Å", "O4": "2 H at 0.98 Å (103° apart) and 2 K at 2.88 and 3.22 Å (K–O–K 114°)", "O5": "2 H at 0.97 and 0.98 Å (108° apart) and 1 Tb at 2.44 Å", "O6": "2 P at 1.63 Å (121° apart) and 1 K at 2.94 Å", "O7": "1 P at 1.51 Å, 1 Tb at 2.26 Å and 2 K at 3.24 and 3.38 Å"}, "shortest_distances_of_other_pairs_Å": {"K–P": 3.52, "K–Tb": 3.98}, "lowest_mixture_of_other_formulas": [{"formula": "KH2PO4", "space_group": "Fdd2", "share_of_atoms": 0.471, "formation_energy_eV_per_atom": -1.964, "structure_is_from": "the Materials Project"}, {"formula": "TbPO4", "space_group": "I4_1/amd", "share_of_atoms": 0.353, "formation_energy_eV_per_atom": -3.314, "structure_is_from": "the Materials Project"}, {"formula": "H2O", "space_group": "Cmc2_1", "share_of_atoms": 0.176, "formation_energy_eV_per_atom": -1.045, "structure_is_from": "the Materials Project"}], "energy_above_that_mixture_meV_per_atom": 22}, "structure": {"cell": {"a": 7.731, "b": 10.483, "c": 10.142, "beta": 92.96}, "sites": [["K", "4e", 0.2481, 0.2198, 0.3493], ["Tb", "4e", 0.2487, 0.6194, 0.1692], ["H", "4e", 0.0361, 0.1904, 0.0403], ["H", "4e", 0.2106, 0.494, 0.4547], ["H", "4e", 0.0769, 0.0764, 0.1314], ["H", "4e", 0.3443, -0.1082, 0.958], ["P", "4e", 0.1056, 0.605, 0.8335], ["P", "4e", 0.4671, 0.6519, 0.8755], ["O", "4e", -0.0052, 0.5122, 0.2131], ["O", "4e", 0.085, 0.7142, 0.7358], ["O", "4e", 0.0746, 0.6458, 0.9742], ["O", "4e", 0.1226, 0.124, 0.058], ["O", "4e", 0.2758, 0.5524, 0.4001], ["O", "4e", 0.3063, 0.5569, 0.8327], ["O", "4e", 0.3704, 0.0731, 0.6357], ["O", "4e", 0.4376, 0.694, 0.0159], ["O", "4e", 0.4576, 0.7375, 0.2796]], "relaxed_in": "r²SCAN", "before_relaxation": {"source": "a calculated one from the Materials Project", "space_group": "P2_1/c", "cell": {"a": 7.714, "b": 10.832, "c": 10.347, "beta": 92.01}, "sites": [["K", "4e", 0.2406, 0.2086, 0.3644], ["Tb", "4e", 0.2509, 0.6243, 0.1657], ["H", "4e", 0.0587, 0.1777, 0.1045], ["H", "4e", 0.1699, 0.5568, 0.4439], ["H", "4e", 0.207, 0.0803, 0.1147], ["H", "4e", 0.3166, 0.0294, 0.9071], ["P", "4e", 0.0994, 0.6061, 0.837], ["P", "4e", 0.4677, 0.6469, 0.8677], ["O", "4e", 0.0038, 0.5061, 0.2099], ["O", "4e", 0.0764, 0.7203, 0.7489], ["O", "4e", 0.0781, 0.6413, 0.9785], ["O", "4e", 0.1411, 0.1309, 0.0526], ["O", "4e", 0.2815, 0.5567, 0.402], ["O", "4e", 0.3011, 0.5581, 0.8237], ["O", "4e", 0.3733, 0.0656, 0.6523], ["O", "4e", 0.4448, 0.6794, 0.0096], ["O", "4e", 0.4619, 0.7431, 0.2752]]}}, "notes_on_the_results": {"notes": ["DFT reaches this structure both by itself and after a learned potential has taken the relaxation's first steps. No distortion of lower symmetry was looked for, except any that an order of spins or orbitals brings, so the crystal may be unstable against one.", "Through its 7 O, Tb shares corners with 6 P. Through its 4 O, each P shares corners with 3 Tb and 1 P (P–O–P 121°). That count leaves out K.", "The formation energy is relative to bcc K, hcp Tb (taken without spin, though weak 5d moments would lower that metal by about 20 meV per atom in r²SCAN with 4f frozen), H₂ molecules, black P (measured enthalpies usually start from red P or else from white P, which lies higher) and O₂ molecules.", "No moments survive from a start with parallel spins.", "The band gap is direct, at Γ. The valence bands are as high at the zone-boundary point k = (0.5, 0, 0), to within 0.01 eV. Here k is in the reciprocal axes of the conventional cell."]}, "run_times": {"relaxation_and_ground_state": ["The learned potential PET-OMat, first guess at the structure, which DFT may not use (68 atoms): 40 s on 4 vCPUs (AMD EPYC).", "Our DFT code, r²SCAN single point, 3 runs (68 atoms): from 19 s (12 k-points, spin-polarised) to 24 s (54 k-points) on 16 vCPUs (AMD EPYC), summing to 63 s.", "Our DFT code, r²SCAN relaxation, 2 runs (68 atoms, 12 k-points): 28 s (9 steps) and 44 s (16 steps) on 16 vCPUs (AMD EPYC).", "Our DFT code, r²SCAN single point with band energies, 2 runs (68 atoms, 12 k-points): 14 s (bands at 10 k-points) and 32 s (bands at 60 k-points) on 16 vCPUs.", "Together these used 51 vCPU-minutes."]}}